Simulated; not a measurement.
{"series": "A molecule breaks one of a surface atom's bonds (the etchant: H₂O; the proton's relay: none; the surface: Si(111), with one H on each top Si atom; the site: 1; the bond: to *Si (a back bond); the atom's bonds to the solid: 1; the added atom: Ge)", "what_changes": "the atom's end groups", "about": "These values are gathered from the members' own records, and the series may have further members that aren't given here. A pair of members is compared in the methods that have both. The methods disagree on it if two put it in opposite orders, each by more than any stated margin, and it's otherwise too close to tell if one is within that margin. Signs are counted likewise. A percentage is null where the mean size is within the margin. Agreement between methods doesn't show that they're right.", "quantities": [{"quantity": "the barrier from the lowest earlier minimum on the surface to the saddle, in eV", "methods_and_checks": ["Plane-wave PAW DFT on slabs in VASP 6.6.1, with no zero-point terms. A learned potential proposed the structures, r²SCAN+rVV10 converged them, and any other method is a single point on those. Where 17 saddles from the same search were set against experiments, mostly for small molecules on silicon and metals, r²SCAN+rVV10's energy from the gas was off by 0.38 eV on average (70% of their mean size), and too low in 16. Against seven measured activation energies of eliminations from silanes, halodisilanes and germanes in the gas, r²SCAN+rVV10 with zero-point terms was off by 0.18 eV on average (8%), and missed our mark on the changes between like reactions (0.28 eV off, or about 100% of their mean size). On those molecules ωB97M-V (7%) and CCSD(T) (5%) met our marks. The highest step of one atom's removal didn't predict the measured activation energies of eight whole etches of Si and SiO₂, and missed our mark. Three of those, all by halogens or their atoms, had a stage for which no path to a stable product was found, and the other five were off by 0.8 eV on average (about 80%). These checks, and any counts of repeated searches, are from calculations in our DFT code, another code. The quickest 26 of 28 steps that were searched afresh in both codes had the same sort of outcome, though in one a search found only a part of the path. Their r²SCAN+rVV10 barriers and other energies differed by a mean 0.018 eV (under 2%), and by at most 0.05 eV but for two reaction energies (0.13 and 0.28 eV), whose searches probably found different products. The other 2 weren't compared. RPBE has no dispersion term, so can put a state that dispersion binds, as it does a large adsorbed molecule, far too high. The methods' agreement is therefore also counted without it. A value “on a cluster” is a hybrid's on the slab, corrected to the named method on a cluster that is cut from it, and so isn't independent of that hybrid's."], "members": [{"member": "Br₃", "r²SCAN+rVV10": 2.36, "HSE06-D3(BJ)": 2.54, "rev-vdW-DF2": 2.25, "RPBE": 2.08, "ωB97M-V on a cluster": 2.68}, {"member": "Cl₃", "r²SCAN+rVV10": 2.4, "CCSD(T) on a cluster": 2.76, "HSE06-D3(BJ)": 2.55, "rev-vdW-DF2": 2.31, "RPBE": 2.26, "ωB97M-V on a cluster": 2.69}, {"member": "F₃", "r²SCAN+rVV10": 2.22, "CCSD(T) on a cluster": 2.56, "HSE06-D3(BJ)": 2.38, "rev-vdW-DF2": 2.18, "RPBE": 2.25, "ωB97M-V on a cluster": 2.56}, {"member": "HCl₂", "r²SCAN+rVV10": 2.02, "CCSD(T) on a cluster": 2.3, "HSE06-D3(BJ)": 2.11, "rev-vdW-DF2": 1.97, "RPBE": 1.91, "ωB97M-V on a cluster": 2.21}, {"member": "H₂(OH)", "r²SCAN+rVV10": 1.77, "CCSD(T) on a cluster": 1.99, "HSE06-D3(BJ)": 1.79, "rev-vdW-DF2": 1.71, "RPBE": 1.73, "ωB97M-V on a cluster": 1.87}, {"member": "H₂Cl", "note": "Its own record lists a doubt.", "r²SCAN+rVV10": 1.77, "CCSD(T) on a cluster": 2.05, "HSE06-D3(BJ)": 1.85, "rev-vdW-DF2": 1.74, "RPBE": 1.76, "ωB97M-V on a cluster": 1.94}, {"member": "H₂F", "r²SCAN+rVV10": 1.72, "CCSD(T) on a cluster": 1.93, "HSE06-D3(BJ)": 1.73, "rev-vdW-DF2": 1.66, "RPBE": 1.65, "ωB97M-V on a cluster": 1.84}, {"member": "H₃", "r²SCAN+rVV10": 1.78, "CCSD(T) on a cluster": 2.05, "HSE06-D3(BJ)": 1.81, "rev-vdW-DF2": 1.69, "RPBE": 1.81, "ωB97M-V on a cluster": 1.92}, {"member": "I₃", "note": "Its own record lists a doubt.", "r²SCAN+rVV10": 2.23, "HSE06-D3(BJ)": 2.5, "rev-vdW-DF2": 2.08, "RPBE": 1.76}], "agreement": {"margin": 0.03, "all methods but RPBE and ωB97M-V on a cluster and CCSD(T) on a cluster": {"on_each_member's_sign": {"agree": 9, "disagree": 0}, "on_each_pair's_order": {"agree": 30, "disagree": 1, "too_close_to_tell": 5}}, "all methods": {"on_each_member's_sign": {"agree": 9, "disagree": 0}, "on_each_pair's_order": {"agree": 23, "disagree": 5, "too_close_to_tell": 8}}, "HSE06-D3(BJ) against r²SCAN+rVV10": {"on_each_member's_sign": {"agree": 9, "disagree": 0}, "on_each_pair's_order": {"agree": 31, "disagree": 0, "too_close_to_tell": 5}, "mean_difference": 0.11, "mean_absolute_difference_as_percent_of_the_mean_size": 5.4, "mean_absolute_difference_in_changes_between_members_as_percent_of_their_mean_size": 31.6}, "rev-vdW-DF2 against r²SCAN+rVV10": {"on_each_member's_sign": {"agree": 9, "disagree": 0}, "on_each_pair's_order": {"agree": 31, "disagree": 0, "too_close_to_tell": 5}, "mean_difference": -0.0756, "mean_absolute_difference_as_percent_of_the_mean_size": 3.7, "mean_absolute_difference_in_changes_between_members_as_percent_of_their_mean_size": 13.7}, "RPBE against r²SCAN+rVV10": {"on_each_member's_sign": {"agree": 9, "disagree": 0}, "on_each_pair's_order": {"agree": 26, "disagree": 3, "too_close_to_tell": 7}, "mean_difference": -0.118, "mean_absolute_difference_as_percent_of_the_mean_size": 6.5, "mean_absolute_difference_in_changes_between_members_as_percent_of_their_mean_size": 55.7}, "ωB97M-V on a cluster against r²SCAN+rVV10": {"on_each_member's_sign": {"agree": 8, "disagree": 0}, "on_each_pair's_order": {"agree": 23, "disagree": 0, "too_close_to_tell": 5}, "mean_difference": 0.209, "mean_absolute_difference_as_percent_of_the_mean_size": 10.4, "mean_absolute_difference_in_changes_between_members_as_percent_of_their_mean_size": 33.9}, "CCSD(T) on a cluster against r²SCAN+rVV10": {"on_each_member's_sign": {"agree": 7, "disagree": 0}, "on_each_pair's_order": {"agree": 18, "disagree": 0, "too_close_to_tell": 3}, "mean_difference": 0.28, "mean_absolute_difference_as_percent_of_the_mean_size": 14.3, "mean_absolute_difference_in_changes_between_members_as_percent_of_their_mean_size": 21.9}}}, {"quantity": "the largest rise on the whole way from the reactants to the products, any desorption included, in eV", "methods_and_checks": ["Plane-wave PAW DFT on slabs in VASP 6.6.1, with no zero-point terms. A learned potential proposed the structures, r²SCAN+rVV10 converged them, and any other method is a single point on those. Where 17 saddles from the same search were set against experiments, mostly for small molecules on silicon and metals, r²SCAN+rVV10's energy from the gas was off by 0.38 eV on average (70% of their mean size), and too low in 16. Against seven measured activation energies of eliminations from silanes, halodisilanes and germanes in the gas, r²SCAN+rVV10 with zero-point terms was off by 0.18 eV on average (8%), and missed our mark on the changes between like reactions (0.28 eV off, or about 100% of their mean size). On those molecules ωB97M-V (7%) and CCSD(T) (5%) met our marks. The highest step of one atom's removal didn't predict the measured activation energies of eight whole etches of Si and SiO₂, and missed our mark. Three of those, all by halogens or their atoms, had a stage for which no path to a stable product was found, and the other five were off by 0.8 eV on average (about 80%). These checks, and any counts of repeated searches, are from calculations in our DFT code, another code. The quickest 26 of 28 steps that were searched afresh in both codes had the same sort of outcome, though in one a search found only a part of the path. Their r²SCAN+rVV10 barriers and other energies differed by a mean 0.018 eV (under 2%), and by at most 0.05 eV but for two reaction energies (0.13 and 0.28 eV), whose searches probably found different products. The other 2 weren't compared. RPBE has no dispersion term, so can put a state that dispersion binds, as it does a large adsorbed molecule, far too high. The methods' agreement is therefore also counted without it. A value “on a cluster” is a hybrid's on the slab, corrected to the named method on a cluster that is cut from it, and so isn't independent of that hybrid's."], "members": [{"member": "Br₃", "r²SCAN+rVV10": 2.36, "HSE06-D3(BJ)": 2.54, "rev-vdW-DF2": 2.25, "RPBE": 2.12, "ωB97M-V on a cluster": 2.68}, {"member": "Cl₃", "r²SCAN+rVV10": 2.4, "CCSD(T) on a cluster": 2.76, "HSE06-D3(BJ)": 2.55, "rev-vdW-DF2": 2.31, "RPBE": 2.26, "ωB97M-V on a cluster": 2.69}, {"member": "F₃", "r²SCAN+rVV10": 2.22, "CCSD(T) on a cluster": 2.56, "HSE06-D3(BJ)": 2.38, "rev-vdW-DF2": 2.18, "RPBE": 2.36, "ωB97M-V on a cluster": 2.56}, {"member": "HCl₂", "r²SCAN+rVV10": 2.02, "CCSD(T) on a cluster": 2.3, "HSE06-D3(BJ)": 2.11, "rev-vdW-DF2": 1.97, "RPBE": 1.91, "ωB97M-V on a cluster": 2.21}, {"member": "H₂(OH)", "r²SCAN+rVV10": 1.77, "CCSD(T) on a cluster": 1.99, "HSE06-D3(BJ)": 1.79, "rev-vdW-DF2": 1.71, "RPBE": 1.73, "ωB97M-V on a cluster": 1.87}, {"member": "H₂Cl", "note": "Its own record lists a doubt.", "r²SCAN+rVV10": 1.77, "CCSD(T) on a cluster": 2.05, "HSE06-D3(BJ)": 1.85, "rev-vdW-DF2": 1.74, "RPBE": 1.76, "ωB97M-V on a cluster": 1.94}, {"member": "H₂F", "r²SCAN+rVV10": 1.72, "CCSD(T) on a cluster": 1.93, "HSE06-D3(BJ)": 1.73, "rev-vdW-DF2": 1.66, "RPBE": 1.65, "ωB97M-V on a cluster": 1.84}, {"member": "H₃", "r²SCAN+rVV10": 1.78, "CCSD(T) on a cluster": 2.05, "HSE06-D3(BJ)": 1.81, "rev-vdW-DF2": 1.69, "RPBE": 1.87, "ωB97M-V on a cluster": 1.92}, {"member": "I₃", "note": "Its own record lists a doubt.", "r²SCAN+rVV10": 2.23, "HSE06-D3(BJ)": 2.5, "rev-vdW-DF2": 2.08, "RPBE": 1.8}], "agreement": {"margin": 0.03, "all methods but RPBE and ωB97M-V on a cluster and CCSD(T) on a cluster": {"on_each_member's_sign": {"agree": 9, "disagree": 0}, "on_each_pair's_order": {"agree": 30, "disagree": 1, "too_close_to_tell": 5}}, "all methods": {"on_each_member's_sign": {"agree": 9, "disagree": 0}, "on_each_pair's_order": {"agree": 25, "disagree": 6, "too_close_to_tell": 5}}, "HSE06-D3(BJ) against r²SCAN+rVV10": {"on_each_member's_sign": {"agree": 9, "disagree": 0}, "on_each_pair's_order": {"agree": 31, "disagree": 0, "too_close_to_tell": 5}, "mean_difference": 0.11, "mean_absolute_difference_as_percent_of_the_mean_size": 5.4, "mean_absolute_difference_in_changes_between_members_as_percent_of_their_mean_size": 31.6}, "rev-vdW-DF2 against r²SCAN+rVV10": {"on_each_member's_sign": {"agree": 9, "disagree": 0}, "on_each_pair's_order": {"agree": 31, "disagree": 0, "too_close_to_tell": 5}, "mean_difference": -0.0756, "mean_absolute_difference_as_percent_of_the_mean_size": 3.7, "mean_absolute_difference_in_changes_between_members_as_percent_of_their_mean_size": 13.7}, "RPBE against r²SCAN+rVV10": {"on_each_member's_sign": {"agree": 9, "disagree": 0}, "on_each_pair's_order": {"agree": 28, "disagree": 4, "too_close_to_tell": 4}, "mean_difference": -0.09, "mean_absolute_difference_as_percent_of_the_mean_size": 7.0, "mean_absolute_difference_in_changes_between_members_as_percent_of_their_mean_size": 61.5}, "ωB97M-V on a cluster against r²SCAN+rVV10": {"on_each_member's_sign": {"agree": 8, "disagree": 0}, "on_each_pair's_order": {"agree": 23, "disagree": 0, "too_close_to_tell": 5}, "mean_difference": 0.209, "mean_absolute_difference_as_percent_of_the_mean_size": 10.4, "mean_absolute_difference_in_changes_between_members_as_percent_of_their_mean_size": 33.9}, "CCSD(T) on a cluster against r²SCAN+rVV10": {"on_each_member's_sign": {"agree": 7, "disagree": 0}, "on_each_pair's_order": {"agree": 18, "disagree": 0, "too_close_to_tell": 3}, "mean_difference": 0.28, "mean_absolute_difference_as_percent_of_the_mean_size": 14.3, "mean_absolute_difference_in_changes_between_members_as_percent_of_their_mean_size": 21.9}}}, {"quantity": "the saddle's energy from the gas, in eV", "methods_and_checks": ["Plane-wave PAW DFT on slabs in VASP 6.6.1, with no zero-point terms. A learned potential proposed the structures, r²SCAN+rVV10 converged them, and any other method is a single point on those. Where 17 saddles from the same search were set against experiments, mostly for small molecules on silicon and metals, r²SCAN+rVV10's energy from the gas was off by 0.38 eV on average (70% of their mean size), and too low in 16. Against seven measured activation energies of eliminations from silanes, halodisilanes and germanes in the gas, r²SCAN+rVV10 with zero-point terms was off by 0.18 eV on average (8%), and missed our mark on the changes between like reactions (0.28 eV off, or about 100% of their mean size). On those molecules ωB97M-V (7%) and CCSD(T) (5%) met our marks. The highest step of one atom's removal didn't predict the measured activation energies of eight whole etches of Si and SiO₂, and missed our mark. Three of those, all by halogens or their atoms, had a stage for which no path to a stable product was found, and the other five were off by 0.8 eV on average (about 80%). These checks, and any counts of repeated searches, are from calculations in our DFT code, another code. The quickest 26 of 28 steps that were searched afresh in both codes had the same sort of outcome, though in one a search found only a part of the path. Their r²SCAN+rVV10 barriers and other energies differed by a mean 0.018 eV (under 2%), and by at most 0.05 eV but for two reaction energies (0.13 and 0.28 eV), whose searches probably found different products. The other 2 weren't compared. RPBE has no dispersion term, so can put a state that dispersion binds, as it does a large adsorbed molecule, far too high. The methods' agreement is therefore also counted without it. A value “on a cluster” is a hybrid's on the slab, corrected to the named method on a cluster that is cut from it, and so isn't independent of that hybrid's."], "members": [{"member": "Br₃", "r²SCAN+rVV10": 2.1, "HSE06-D3(BJ)": 2.3, "rev-vdW-DF2": 2.01, "RPBE": 2.12, "ωB97M-V on a cluster": 2.46}, {"member": "Cl₃", "r²SCAN+rVV10": 2.13, "CCSD(T) on a cluster": 2.55, "HSE06-D3(BJ)": 2.32, "rev-vdW-DF2": 2.08, "RPBE": 2.28, "ωB97M-V on a cluster": 2.47}, {"member": "F₃", "r²SCAN+rVV10": 1.86, "CCSD(T) on a cluster": 2.34, "HSE06-D3(BJ)": 2.13, "rev-vdW-DF2": 1.9, "RPBE": 2.36, "ωB97M-V on a cluster": 2.26}, {"member": "HCl₂", "r²SCAN+rVV10": 1.75, "CCSD(T) on a cluster": 2.09, "HSE06-D3(BJ)": 1.87, "rev-vdW-DF2": 1.73, "RPBE": 1.92, "ωB97M-V on a cluster": 1.98}, {"member": "H₂(OH)", "r²SCAN+rVV10": 1.41, "CCSD(T) on a cluster": 1.66, "HSE06-D3(BJ)": 1.45, "rev-vdW-DF2": 1.36, "RPBE": 1.61, "ωB97M-V on a cluster": 1.53}, {"member": "H₂Cl", "note": "Its own record lists a doubt.", "r²SCAN+rVV10": 1.53, "CCSD(T) on a cluster": 1.85, "HSE06-D3(BJ)": 1.62, "rev-vdW-DF2": 1.5, "RPBE": 1.72, "ωB97M-V on a cluster": 1.72}, {"member": "H₂F", "r²SCAN+rVV10": 1.41, "CCSD(T) on a cluster": 1.68, "HSE06-D3(BJ)": 1.46, "rev-vdW-DF2": 1.38, "RPBE": 1.66, "ωB97M-V on a cluster": 1.57}, {"member": "H₃", "r²SCAN+rVV10": 1.66, "CCSD(T) on a cluster": 1.94, "HSE06-D3(BJ)": 1.69, "rev-vdW-DF2": 1.57, "RPBE": 1.87, "ωB97M-V on a cluster": 1.81}, {"member": "I₃", "note": "Its own record lists a doubt.", "r²SCAN+rVV10": 1.96, "HSE06-D3(BJ)": 2.26, "rev-vdW-DF2": 1.84, "RPBE": 1.8}], "agreement": {"margin": 0.03, "all methods but RPBE and ωB97M-V on a cluster and CCSD(T) on a cluster": {"on_each_member's_sign": {"agree": 9, "disagree": 0}, "on_each_pair's_order": {"agree": 33, "disagree": 1, "too_close_to_tell": 2}}, "all methods": {"on_each_member's_sign": {"agree": 9, "disagree": 0}, "on_each_pair's_order": {"agree": 29, "disagree": 5, "too_close_to_tell": 2}}, "HSE06-D3(BJ) against r²SCAN+rVV10": {"on_each_member's_sign": {"agree": 9, "disagree": 0}, "on_each_pair's_order": {"agree": 34, "disagree": 0, "too_close_to_tell": 2}, "mean_difference": 0.143, "mean_absolute_difference_as_percent_of_the_mean_size": 8.2, "mean_absolute_difference_in_changes_between_members_as_percent_of_their_mean_size": 36.1}, "rev-vdW-DF2 against r²SCAN+rVV10": {"on_each_member's_sign": {"agree": 9, "disagree": 0}, "on_each_pair's_order": {"agree": 33, "disagree": 1, "too_close_to_tell": 2}, "mean_difference": -0.0489, "mean_absolute_difference_as_percent_of_the_mean_size": 3.3, "mean_absolute_difference_in_changes_between_members_as_percent_of_their_mean_size": 16.5}, "RPBE against r²SCAN+rVV10": {"on_each_member's_sign": {"agree": 9, "disagree": 0}, "on_each_pair's_order": {"agree": 29, "disagree": 5, "too_close_to_tell": 2}, "mean_difference": 0.17, "mean_absolute_difference_as_percent_of_the_mean_size": 11.7, "mean_absolute_difference_in_changes_between_members_as_percent_of_their_mean_size": 57.9}, "ωB97M-V on a cluster against r²SCAN+rVV10": {"on_each_member's_sign": {"agree": 8, "disagree": 0}, "on_each_pair's_order": {"agree": 26, "disagree": 0, "too_close_to_tell": 2}, "mean_difference": 0.244, "mean_absolute_difference_as_percent_of_the_mean_size": 14.1, "mean_absolute_difference_in_changes_between_members_as_percent_of_their_mean_size": 37.5}, "CCSD(T) on a cluster against r²SCAN+rVV10": {"on_each_member's_sign": {"agree": 7, "disagree": 0}, "on_each_pair's_order": {"agree": 20, "disagree": 0, "too_close_to_tell": 1}, "mean_difference": 0.337, "mean_absolute_difference_as_percent_of_the_mean_size": 20.1, "mean_absolute_difference_in_changes_between_members_as_percent_of_their_mean_size": 32.0}}}, {"quantity": "the adsorption energy, in eV", "methods_and_checks": ["Plane-wave PAW DFT on slabs in VASP 6.6.1, with no zero-point terms. A learned potential proposed the structures, r²SCAN+rVV10 converged them, and any other method is a single point on those. Where 17 saddles from the same search were set against experiments, mostly for small molecules on silicon and metals, r²SCAN+rVV10's energy from the gas was off by 0.38 eV on average (70% of their mean size), and too low in 16. Against seven measured activation energies of eliminations from silanes, halodisilanes and germanes in the gas, r²SCAN+rVV10 with zero-point terms was off by 0.18 eV on average (8%), and missed our mark on the changes between like reactions (0.28 eV off, or about 100% of their mean size). On those molecules ωB97M-V (7%) and CCSD(T) (5%) met our marks. The highest step of one atom's removal didn't predict the measured activation energies of eight whole etches of Si and SiO₂, and missed our mark. Three of those, all by halogens or their atoms, had a stage for which no path to a stable product was found, and the other five were off by 0.8 eV on average (about 80%). These checks, and any counts of repeated searches, are from calculations in our DFT code, another code. The quickest 26 of 28 steps that were searched afresh in both codes had the same sort of outcome, though in one a search found only a part of the path. Their r²SCAN+rVV10 barriers and other energies differed by a mean 0.018 eV (under 2%), and by at most 0.05 eV but for two reaction energies (0.13 and 0.28 eV), whose searches probably found different products. The other 2 weren't compared. RPBE has no dispersion term, so can put a state that dispersion binds, as it does a large adsorbed molecule, far too high. The methods' agreement is therefore also counted without it. A value “on a cluster” is a hybrid's on the slab, corrected to the named method on a cluster that is cut from it, and so isn't independent of that hybrid's."], "members": [{"member": "Br₃", "r²SCAN+rVV10": -0.27, "HSE06-D3(BJ)": -0.24, "rev-vdW-DF2": -0.24, "RPBE": 0.04, "ωB97M-V on a cluster": -0.23}, {"member": "Cl₃", "r²SCAN+rVV10": -0.26, "CCSD(T) on a cluster": -0.2, "HSE06-D3(BJ)": -0.23, "rev-vdW-DF2": -0.24, "RPBE": 0.02, "ωB97M-V on a cluster": -0.23}, {"member": "F₃", "r²SCAN+rVV10": -0.37, "CCSD(T) on a cluster": -0.23, "HSE06-D3(BJ)": -0.25, "rev-vdW-DF2": -0.28, "RPBE": 0.11, "ωB97M-V on a cluster": -0.3}, {"member": "HCl₂", "r²SCAN+rVV10": -0.27, "CCSD(T) on a cluster": -0.21, "HSE06-D3(BJ)": -0.24, "rev-vdW-DF2": -0.25, "RPBE": 0.01, "ωB97M-V on a cluster": -0.23}, {"member": "H₂(OH)", "r²SCAN+rVV10": -0.36, "CCSD(T) on a cluster": -0.33, "HSE06-D3(BJ)": -0.35, "rev-vdW-DF2": -0.35, "RPBE": -0.12, "ωB97M-V on a cluster": -0.34}, {"member": "H₂Cl", "note": "Its own record lists a doubt.", "r²SCAN+rVV10": -0.24, "CCSD(T) on a cluster": -0.21, "HSE06-D3(BJ)": -0.23, "rev-vdW-DF2": -0.23, "RPBE": -0.03, "ωB97M-V on a cluster": -0.22}, {"member": "H₂F", "r²SCAN+rVV10": -0.32, "CCSD(T) on a cluster": -0.26, "HSE06-D3(BJ)": -0.27, "rev-vdW-DF2": -0.28, "RPBE": 0.01, "ωB97M-V on a cluster": -0.27}, {"member": "H₃", "r²SCAN+rVV10": -0.12, "CCSD(T) on a cluster": -0.1, "HSE06-D3(BJ)": -0.12, "rev-vdW-DF2": -0.11, "RPBE": 0.05, "ωB97M-V on a cluster": -0.11}, {"member": "I₃", "note": "Its own record lists a doubt.", "r²SCAN+rVV10": -0.27, "HSE06-D3(BJ)": -0.24, "rev-vdW-DF2": -0.24, "RPBE": 0.03, "ωB97M-V on a cluster": -0.22}], "agreement": {"margin": 0.03, "all methods but RPBE and ωB97M-V on a cluster and CCSD(T) on a cluster": {"on_each_member's_sign": {"agree": 9, "disagree": 0}, "on_each_pair's_order": {"agree": 16, "disagree": 0, "too_close_to_tell": 20}}, "all methods": {"on_each_member's_sign": {"agree": 1, "disagree": 3, "too_close_to_tell": 5}, "on_each_pair's_order": {"agree": 10, "disagree": 8, "too_close_to_tell": 18}}, "HSE06-D3(BJ) against r²SCAN+rVV10": {"on_each_member's_sign": {"agree": 9, "disagree": 0}, "on_each_pair's_order": {"agree": 16, "disagree": 0, "too_close_to_tell": 20}, "mean_difference": 0.0344, "mean_absolute_difference_as_percent_of_the_mean_size": 12.5, "mean_absolute_difference_in_changes_between_members_as_percent_of_their_mean_size": 43.2}, "rev-vdW-DF2 against r²SCAN+rVV10": {"on_each_member's_sign": {"agree": 9, "disagree": 0}, "on_each_pair's_order": {"agree": 22, "disagree": 0, "too_close_to_tell": 14}, "mean_difference": 0.0289, "mean_absolute_difference_as_percent_of_the_mean_size": 10.5, "mean_absolute_difference_in_changes_between_members_as_percent_of_their_mean_size": 31.1}, "RPBE against r²SCAN+rVV10": {"on_each_member's_sign": {"agree": 1, "disagree": 3, "too_close_to_tell": 5}, "on_each_pair's_order": {"agree": 10, "disagree": 8, "too_close_to_tell": 18}, "mean_difference": 0.289, "mean_absolute_difference_as_percent_of_the_mean_size": 104.8, "mean_absolute_difference_in_changes_between_members_as_percent_of_their_mean_size": 118.9}, "ωB97M-V on a cluster against r²SCAN+rVV10": {"on_each_member's_sign": {"agree": 9, "disagree": 0}, "on_each_pair's_order": {"agree": 24, "disagree": 0, "too_close_to_tell": 12}, "mean_difference": 0.0367, "mean_absolute_difference_as_percent_of_the_mean_size": 13.3, "mean_absolute_difference_in_changes_between_members_as_percent_of_their_mean_size": 27.0}, "CCSD(T) on a cluster against r²SCAN+rVV10": {"on_each_member's_sign": {"agree": 7, "disagree": 0}, "on_each_pair's_order": {"agree": 13, "disagree": 0, "too_close_to_tell": 8}, "mean_difference": 0.0571, "mean_absolute_difference_as_percent_of_the_mean_size": 20.6, "mean_absolute_difference_in_changes_between_members_as_percent_of_their_mean_size": 42.9}}}, {"quantity": "the reaction energy, in eV", "methods_and_checks": ["Plane-wave PAW DFT on slabs in VASP 6.6.1, with no zero-point terms. A learned potential proposed the structures, r²SCAN+rVV10 converged them, and any other method is a single point on those. Where 17 saddles from the same search were set against experiments, mostly for small molecules on silicon and metals, r²SCAN+rVV10's energy from the gas was off by 0.38 eV on average (70% of their mean size), and too low in 16. Against seven measured activation energies of eliminations from silanes, halodisilanes and germanes in the gas, r²SCAN+rVV10 with zero-point terms was off by 0.18 eV on average (8%), and missed our mark on the changes between like reactions (0.28 eV off, or about 100% of their mean size). On those molecules ωB97M-V (7%) and CCSD(T) (5%) met our marks. The highest step of one atom's removal didn't predict the measured activation energies of eight whole etches of Si and SiO₂, and missed our mark. Three of those, all by halogens or their atoms, had a stage for which no path to a stable product was found, and the other five were off by 0.8 eV on average (about 80%). These checks, and any counts of repeated searches, are from calculations in our DFT code, another code. The quickest 26 of 28 steps that were searched afresh in both codes had the same sort of outcome, though in one a search found only a part of the path. Their r²SCAN+rVV10 barriers and other energies differed by a mean 0.018 eV (under 2%), and by at most 0.05 eV but for two reaction energies (0.13 and 0.28 eV), whose searches probably found different products. The other 2 weren't compared. RPBE has no dispersion term, so can put a state that dispersion binds, as it does a large adsorbed molecule, far too high. The methods' agreement is therefore also counted without it. A value “on a cluster” is a hybrid's on the slab, corrected to the named method on a cluster that is cut from it, and so isn't independent of that hybrid's."], "members": [{"member": "Br₃", "r²SCAN+rVV10": 0.52, "HSE06-D3(BJ)": 0.93, "rev-vdW-DF2": 0.67, "RPBE": -0.07, "ωB97M-V on a cluster": 0.71}, {"member": "Cl₃", "r²SCAN+rVV10": 0.5, "CCSD(T) on a cluster": 0.63, "HSE06-D3(BJ)": 0.83, "rev-vdW-DF2": 0.64, "RPBE": 0.02, "ωB97M-V on a cluster": 0.64}, {"member": "F₃", "r²SCAN+rVV10": 0.51, "CCSD(T) on a cluster": 0.47, "HSE06-D3(BJ)": 0.66, "rev-vdW-DF2": 0.62, "RPBE": 0.32, "ωB97M-V on a cluster": 0.54}, {"member": "HCl₂", "r²SCAN+rVV10": 0.27, "CCSD(T) on a cluster": 0.4, "HSE06-D3(BJ)": 0.57, "rev-vdW-DF2": 0.37, "RPBE": -0.11, "ωB97M-V on a cluster": 0.39}, {"member": "H₂(OH)", "r²SCAN+rVV10": 0.13, "CCSD(T) on a cluster": 0.17, "HSE06-D3(BJ)": 0.34, "rev-vdW-DF2": 0.18, "RPBE": -0.1, "ωB97M-V on a cluster": 0.16}, {"member": "H₂Cl", "note": "Its own record lists a doubt.", "r²SCAN+rVV10": 0.26, "CCSD(T) on a cluster": 0.36, "HSE06-D3(BJ)": 0.51, "rev-vdW-DF2": 0.31, "RPBE": -0.03, "ωB97M-V on a cluster": 0.33}, {"member": "H₂F", "r²SCAN+rVV10": 0.13, "CCSD(T) on a cluster": 0.16, "HSE06-D3(BJ)": 0.32, "rev-vdW-DF2": 0.18, "RPBE": -0.06, "ωB97M-V on a cluster": 0.16}, {"member": "H₃", "r²SCAN+rVV10": 0.38, "CCSD(T) on a cluster": 0.44, "HSE06-D3(BJ)": 0.58, "rev-vdW-DF2": 0.41, "RPBE": 0.18, "ωB97M-V on a cluster": 0.41}, {"member": "I₃", "note": "Its own record lists a doubt.", "r²SCAN+rVV10": 0.46, "HSE06-D3(BJ)": 1.01, "rev-vdW-DF2": 0.64, "RPBE": -0.24, "ωB97M-V on a cluster": 0.76}], "agreement": {"margin": 0.03, "all methods but RPBE and ωB97M-V on a cluster and CCSD(T) on a cluster": {"on_each_member's_sign": {"agree": 9, "disagree": 0}, "on_each_pair's_order": {"agree": 27, "disagree": 3, "too_close_to_tell": 6}}, "all methods": {"on_each_member's_sign": {"agree": 2, "disagree": 5, "too_close_to_tell": 2}, "on_each_pair's_order": {"agree": 13, "disagree": 16, "too_close_to_tell": 7}}, "HSE06-D3(BJ) against r²SCAN+rVV10": {"on_each_member's_sign": {"agree": 9, "disagree": 0}, "on_each_pair's_order": {"agree": 27, "disagree": 3, "too_close_to_tell": 6}, "mean_difference": 0.288, "mean_absolute_difference_as_percent_of_the_mean_size": 82.0, "mean_absolute_difference_in_changes_between_members_as_percent_of_their_mean_size": 77.4}, "rev-vdW-DF2 against r²SCAN+rVV10": {"on_each_member's_sign": {"agree": 9, "disagree": 0}, "on_each_pair's_order": {"agree": 28, "disagree": 0, "too_close_to_tell": 8}, "mean_difference": 0.0956, "mean_absolute_difference_as_percent_of_the_mean_size": 27.2, "mean_absolute_difference_in_changes_between_members_as_percent_of_their_mean_size": 33.8}, "RPBE against r²SCAN+rVV10": {"on_each_member's_sign": {"agree": 2, "disagree": 5, "too_close_to_tell": 2}, "on_each_pair's_order": {"agree": 18, "disagree": 9, "too_close_to_tell": 9}, "mean_difference": -0.361, "mean_absolute_difference_as_percent_of_the_mean_size": 102.8, "mean_absolute_difference_in_changes_between_members_as_percent_of_their_mean_size": 117.2}, "ωB97M-V on a cluster against r²SCAN+rVV10": {"on_each_member's_sign": {"agree": 9, "disagree": 0}, "on_each_pair's_order": {"agree": 27, "disagree": 3, "too_close_to_tell": 6}, "mean_difference": 0.104, "mean_absolute_difference_as_percent_of_the_mean_size": 29.7, "mean_absolute_difference_in_changes_between_members_as_percent_of_their_mean_size": 55.5}, "CCSD(T) on a cluster against r²SCAN+rVV10": {"on_each_member's_sign": {"agree": 7, "disagree": 0}, "on_each_pair's_order": {"agree": 17, "disagree": 0, "too_close_to_tell": 4}, "mean_difference": 0.0643, "mean_absolute_difference_as_percent_of_the_mean_size": 24.3, "mean_absolute_difference_in_changes_between_members_as_percent_of_their_mean_size": 38.5}}}]}